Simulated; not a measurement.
{"formula": "Ra2EuMoO6", "space_group": "Fm-3m", "property": "relaxed structure and formation energy", "method": {"name": "r²SCAN", "program": "dft", "known_error": "On oxides and halides in our tests, it missed measured formation enthalpies by 0.07 eV per atom and volumes by 1% on average."}, "notes": ["DFT took every step of the relaxation. No distortion of lower symmetry was looked for, except any that an order of spins or orbitals brings, so the crystal may be unstable against one.", "The values with spin–orbit coupling rest on a further run, with no atom moved and the spins started along c. All the others leave it out.", "The hull is built from a list of measured and predicted phases of these elements, in the same method. Most of those were relaxed by a learned potential and then loosely by DFT, which in a few left the potential's cell as it was.", "In our tests the cohesive energies of 22 transition metals missed by 0.4 eV per atom on average, and a compound carries its elements' errors in proportion.", "The formation energy is relative to bcc Ra, distorted bcc Eu (antiferromagnetic in r²SCAN), bcc Mo and O₂ molecules.", "Nearly all the compounds of Ra from which the hull is built are copies of like elements' compounds, so a missing competing phase is likelier than usual.", "r²SCAN can make the volume of a compound of divalent Eu 5% too small. It also binds trivalent Eu too weakly, by about 0.6 eV for each Eu atom beyond its usual error, in our test against measurement.", "Radium has no stable isotope, so this crystal is radioactive.", "r²SCAN can choose the wrong magnetic order in a metal."], "caution": "Some of these results are doubtful; see the notes after them.", "structure": {"cell": {"a": 8.602}, "sites": [["Ra", "8c", 0.25, 0.25, 0.25], ["Eu", "4a", 0, 0, 0], ["Mo", "4b", 0.5, 0.5, 0.5], ["O", "24e", 0.2735, 0, 0]], "relaxed_in": "r²SCAN", "before_relaxation": {"source": "a guess, made by putting other elements into another crystal's structure, with its cell estimated from like compounds, by learned potentials and a fit to DFT's volumes", "space_group": "P-1", "cell": {"a": 6.092, "b": 6.095, "c": 6.097, "alpha": 90.19, "beta": 119.95, "gamma": 119.81}, "sites": [["Ra", "2i", 0.499, 0.2483, 0.7507], ["Eu", "1a", 0, 0, 0], ["Mo", "1g", 0, 0.5, 0.5], ["O", "2i", 0.0132, 0.7002, 0.2468], ["O", "2i", 0.0189, 0.2491, 0.3164], ["O", "2i", 0.4548, 0.7329, 0.7443]]}}, "values": {"formation_energy_eV_per_atom": -2.867, "energy_above_hull_meV_per_atom": 0, "cohesive_energy_eV_per_atom": 5.65, "band_gap_eV": 0.0, "states_at_fermi_level_per_eV_per_atom": 0.34, "unenhanced_sommerfeld_coefficient_mJ_per_K2_per_mol_of_atoms": 0.79, "density_g_per_cm3": 8.31, "volume_Å3_per_atom": 15.91, "magnetic_order": "ferromagnetic", "kind_of_order_is_decided_in_this_method": true, "net_moment_μB_per_formula_unit": 7.0, "formation_energy_with_spin_orbit_eV_per_atom": -2.871, "band_gap_with_spin_orbit_eV": 0.0, "states_at_fermi_level_with_spin_orbit_per_eV_per_atom": 0.35, "dimensions_of_bonding": 3, "is_polar": false, "nearest_neighbours_Å": {"Mo–O": 1.95, "Eu–O": 2.35, "Ra–O": 3.05}, "neighbours": {"Ra": "12 O at 3.05 Å [RaO₁₂ cuboctahedron]", "Eu": "6 O at 2.35 Å [EuO₆ octahedron]", "Mo": "6 O at 1.95 Å [MoO₆ octahedron]", "O": "1 Mo at 1.95 Å, 1 Eu at 2.35 Å and 4 Ra at 3.05 Å"}, "shortest_distances_of_other_pairs_Å": {"Ra–Eu": 3.72, "Ra–Mo": 3.72}, "lowest_mixture_of_other_formulas": [{"formula": "Ra3Eu2MoO9", "space_group": "P-3m1", "share_of_atoms": 0.341, "formation_energy_eV_per_atom": -2.86, "structure_is_by_analogy": true}, {"formula": "Ra3Mo2O9", "space_group": "R-3c", "share_of_atoms": 0.318, "formation_energy_eV_per_atom": -2.732, "structure_is_by_analogy": true}, {"formula": "Ra2MoO4", "space_group": "I4/mmm", "share_of_atoms": 0.223, "formation_energy_eV_per_atom": -2.569, "structure_is_by_analogy": true}, {"formula": "Eu6O7", "space_group": "C2/m", "share_of_atoms": 0.118, "formation_energy_eV_per_atom": -3.15, "structure_is_from": "our own calculations"}], "energy_above_that_mixture_meV_per_atom": -79}, "notes_on_the_results": {"notes": ["One compound that might be among its lowest competing phases, Ra₃Eu₄O₉ (structure by analogy, space group R3, with 16 atoms in its primitive cell), went uncalculated, so the energy above the hull may be too low.", "The states at the Fermi level are averaged over about 0.1 eV. Its bands overlap so little that this average may be what gives it most of them, so they and the Sommerfeld coefficient are only rough.", "The crystal's relaxation began in space group P-1 with 10 atoms in the primitive cell, and ended within 0.03 Å of the higher symmetry of space group Fm-3m.", "Through its 12 O, Ra shares faces with 6 Ra, 4 Eu and 4 Mo, and corners with 12 Ra. Through its 6 O, Eu shares faces with 8 Ra, and corners with 6 Mo. Through its 6 O, Mo shares faces with 8 Ra, and corners with 6 Eu.", "No other structure of this formula was found to lie lower.", "The relaxed crystal is itself among the listed phases, one built by analogy with a form of Ba₂EuMoO₆.", "Its Eu has a moment of about 6 μB, which marks it as trivalent, or nearly so. The real trivalent ion has no moment in its ground state, since its orbital moment, which is left out here, cancels its spin. r²SCAN also puts its one empty majority-spin 4f level at or just above the Fermi level, which closes any real gap or makes it far too narrow.", "It has no gap, as the valence and conduction bands overlap, by at least 0.04 eV. r²SCAN puts europium's filled 4f states too high, which often closes a gap, and then makes its magnetic order unreliable. In that functional the crystal's electrons nearly fill whole bands, so the real one may well be a semiconductor."]}, "run_times": {"relaxation_and_ground_state": ["r²SCAN single point (10 atoms, 4×4×4 k-mesh, spin-polarised): 5.4 min on 4 vCPUs (Intel Xeon).", "r²SCAN single point, 6 runs (spin-polarised, light settings): from 22 s (20 atoms, 96 k-points) to 90 s (10 atoms, 6×6×6 k-mesh) on 16 vCPUs, summing to 5.8 min.", "r²SCAN relaxation, 6 runs (spin-polarised): from 8.9 min (20 atoms, 256 k-points, 3 steps) to 65 min (40 atoms, 60 k-points, 19 steps) on 16 vCPUs (Intel Xeon), summing to 2.5 h.", "r²SCAN single point with band energies, 3 runs (10 atoms, 8×8×8 k-mesh, spin-polarised): from 4.3 min (bands at 44 k-points) to 6.0 min (bands at 29 k-points) on 16 vCPUs (Intel Xeon), summing to 16 min.", "r²SCAN single point with density of states (10 atoms, 5×5×5 k-mesh, 10×10×10 k-mesh for the density of states, spin-polarised): 2.5 min on 16 vCPUs (Intel Xeon).", "r²SCAN+SOC single point with density of states (10 atoms, 5×5×5 k-mesh, 10×10×10 k-mesh for the density of states): 11 min on 16 vCPUs (Intel Xeon).", "Together these used 50 vCPU-hours."]}}